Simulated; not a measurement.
{"material": "amorphous As₄₃Te₃₂Se₂₅", "nominal_atomic_percent": {"As": 43.0, "Se": 25.0, "Te": 32.0}, "how_its_cells_were_made": "A learned potential (a NEP) cooled 6 melts of about 99 atoms (starting temperature 1200 K) at 0.7 K/ps, under 0.3 GPa, and another, PET-MAD, annealed them. VASP, in r²SCAN+rVV10 without spin, then relaxed each glass's atoms and volume at 0 K. The melts were cooled under a load, which was chosen to bring six trial glasses near their measured densities. So fast a quench leaves more disorder than a real glass has, and the composition may really crystallise or unmix.", "cell": "Number 5 of 6. One cell's values scatter about the glass's.", "atoms_in_the_cell": {"As": 44, "Se": 25, "Te": 32}, "structure": {"method": "A learned potential's quench, last relaxed in r²SCAN+rVV10 by our DFT code.", "cubic_cell_side_angstrom": 14.629, "positions_angstrom": {"As": [[6.29, 4.56, 1.9], [8.3, 10.61, 12.62], [9.13, 12.75, 7.97], [0.67, 1.81, 11.43], [4.98, 6.04, 7.83], [12.62, 8.64, 0.19], [1.95, 12.05, 12.16], [4.04, 0.47, 5.32], [5.18, 13.44, 3.83], [8.58, 5.78, 14.36], [7.05, 3.84, 14.24], [9.99, 14.32, 3.9], [11.52, 6.5, 5.6], [13.52, 8.59, 7.27], [6.24, 0.05, 8.82], [10.64, 9.6, 7.96], [3.38, 8.58, 10.64], [13.84, 12.06, 1.48], [7.61, 4.51, 8.09], [8.99, 2.49, 8.62], [9.89, 7.26, 7.32], [0.14, 13.15, 10.76], [13.64, 6.19, 6.81], [4.83, 12.71, 9.34], [5.22, 0.52, 0.58], [11.61, 2.59, 2.37], [2.57, 7.97, 6.22], [3.18, 4.12, 5.45], [14.44, 4.33, 4.09], [13.96, 10.39, 12.3], [2.54, 3.28, 10.58], [10.43, 4.31, 5.85], [7.66, 4.55, 5.55], [8.37, 10.29, 5.65], [8.06, 12.24, 1.29], [1.98, 0.89, 3.94], [13.6, 0.01, 4.05], [8.31, 10.42, 8.14], [6.44, 8.97, 12.76], [4.48, 2.61, 11.98], [11.77, 0.1, 2.28], [0.17, 8.33, 1.41], [13.54, 11.18, 9.91], [10.5, 4.93, 11.32]], "Se": [[10.57, 4.52, 13.71], [11.08, 3.59, 8.03], [13.76, 3.26, 12.64], [14.16, 1.98, 9.32], [1.98, 5.38, 3.77], [9.77, 12.07, 2.99], [11.81, 2.62, 4.8], [7.01, 13.53, 6.85], [8.26, 7.87, 5.65], [1.09, 9.48, 7.36], [2.23, 10.68, 10.18], [3.34, 13.02, 7.48], [8.52, 5.52, 2.14], [4.47, 8.83, 7.22], [9.17, 2.91, 10.99], [5.33, 5.7, 5.4], [10.77, 10.6, 5.73], [13.57, 8.05, 12.56], [8.87, 10.13, 0.32], [5.73, 9.09, 10.45], [11.47, 6.82, 1.25], [1.02, 10.53, 0.97], [0.08, 12.54, 3.7], [13.89, 8.44, 3.64], [5.4, 3.62, 8.41]], "Te": [[11.42, 8.7, 2.97], [3.69, 13.99, 11.38], [14.24, 2.9, 1.88], [3.04, 8.51, 13.25], [9.01, 14.17, 14.42], [2.36, 5.69, 7.77], [6.37, 13.91, 13.13], [8.12, 1.2, 2.85], [0.81, 2.5, 5.79], [12.92, 13.85, 12.6], [12.44, 14.1, 6.41], [11.84, 11.45, 13.54], [3.27, 2.02, 14.22], [0.33, 14.02, 0.1], [11.56, 12.89, 9.86], [1.7, 5.59, 11.38], [4.7, 10.65, 13.78], [5.45, 4.99, 12.5], [4.12, 2.37, 3.42], [1.58, 0.51, 8.38], [3.6, 13.42, 1.72], [8.27, 13.7, 10.26], [4.53, 11.21, 5.1], [6.03, 9.75, 3.28], [7.49, 1.94, 5.49], [0.77, 4.75, 13.87], [3.82, 8.16, 2.73], [4.75, 6.45, 0.77], [8.57, 6.73, 10.92], [0.2, 13.04, 7.09], [13.17, 6.93, 9.28], [10.03, 9.04, 11.4]]}}, "density": {"method": "The volume that VASP's r²SCAN+rVV10 gave after the learned potential's quench.", "known_error": "It was about 4% under the measured density in 32 chalcogenide glasses and films.", "g_per_cm3": 4.96}, "thermal_conductivity": {"method": "Calculated by the harmonic theory of Allen and Feldman, in r²SCAN+rVV10 without spin, by our plane-wave PAW DFT code. That relaxed the cell's atoms again at its volume, to 0.003 eV/Å, and found its force constants by perturbation theory, at 300 eV and Γ. They were interpolated to 4×4×4 wavevectors, with the long-ranged forces of the Born charges. A mode's diffusivity sums its couplings to the others by the heat flux, and we gave that sum's delta function a Gaussian's standard deviation of 0.34 meV, which is four spacings of the lower half of the modes. The modes have Bose–Einstein statistics, and the structure is frozen at every temperature. Anharmonicity, the long free paths of sound waves, any electrons' heat and a film's interfaces are left out.", "known_error": "It usually reads low, and it failed its check on changes. For about 35 chalcogenide glasses and films at room temperature, it gave a median of about 0.75 of the measured value, and 0.6 to 1.15 for eight in ten. Most bulk selenides read about 0.7, as did Ge₂Sb₂Te₅, the best-measured film, while one laboratory's films and two Te-rich glasses mostly read high. It followed the changes among bulk Ge–Ga–Se glasses, but among like tellurides it did worse than assuming none. Other temperatures are unchecked, and many such glasses soften or crystallise below 600 K.", "at_300_k_w_per_m_k": 0.128, "along_x_y_and_z_at_300_k_w_per_m_k": [0.132, 0.121, 0.131], "by_temperature_w_per_m_k": {"100 K": 0.119, "150 K": 0.124, "200 K": 0.126, "250 K": 0.127, "300 K": 0.128, "400 K": 0.128, "500 K": 0.129, "600 K": 0.129}}, "dielectric_response": {"method": "Perturbation theory in r²SCAN+rVV10 by our DFT code, on one shifted k-point, with the ions' part from the harmonic modes at Γ. One soft mode can dominate that part in a cell.", "known_error": "These weren't checked against measurements, and defect levels in a quenched cell's gap can inflate them. In 99 chalcogenide cells the electronic constant was a median 6% above that of a method in VASP, and the static one 9%. In this cell, the program warned that the k-points may be too few for this response.", "electronic_dielectric_constant": 12.4, "static_dielectric_constant": 19.8, "mean_born_charges_e": {"As": 1.14, "Se": -1.56, "Te": -0.35}}, "run_times": ["r²SCAN+rVV10 relaxation, perturbation theory with a field and Allen–Feldman sums in our DFT code (101 atoms): 1,371 s on 16 vCPUs (AMD EPYC)."]}